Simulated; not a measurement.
{"formula": "Pd3Ag2S", "space_group": "P4_132", "property": "Raman spectrum", "method": {"name": "harmonic modes at Γ, from force constants by perturbation theory in r²SCAN", "program": "The DFT code, with our own scripts for the modes and their symmetries", "known_error": "In our tests on 8 metals, half of 23 measured Raman lines were met within 2.1%, but three were 13 to 15% off."}, "notes": ["Only a few kinds of bond are examined in naming a mode's motion, so it may also stretch others.", "The lines' areas aren't calculated.", "The k-points can move a metal's low modes far: in our tests a denser mesh raised one by half in one metal, and made a large imaginary one real in another."], "caution": "Some of these results are doubtful; see the notes after them.", "values": {"lines_allowed_by_symmetry": 16, "strongest_line_cm-1": null, "strongest_line_percent_of_area": null, "strongest_line_efficiency_1e-9_per_cm_per_sr": null, "total_efficiency_1e-9_per_cm_per_sr": null, "lines": [{"frequency_cm-1": 48, "symmetry": "E", "kinetic_energy_and_motion": "Ag 85%"}, {"frequency_cm-1": 57, "symmetry": "T2", "kinetic_energy_and_motion": "Pd 73%, Ag 27%"}, {"frequency_cm-1": 63, "symmetry": "E", "kinetic_energy_and_motion": "Pd 84%"}, {"frequency_cm-1": 66, "symmetry": "A1", "kinetic_energy_and_motion": "Ag 57%, Pd 43%"}, {"frequency_cm-1": 68, "symmetry": "T2", "kinetic_energy_and_motion": "Pd 99%"}, {"frequency_cm-1": 84, "symmetry": "E", "kinetic_energy_and_motion": "Pd 95%"}, {"frequency_cm-1": 84, "symmetry": "T2", "kinetic_energy_and_motion": "Ag 60%, Pd 40%"}, {"frequency_cm-1": 96, "symmetry": "T2", "kinetic_energy_and_motion": "Pd 81%, Ag 17%"}, {"frequency_cm-1": 126, "symmetry": "A1", "kinetic_energy_and_motion": "Pd 57%, Ag 43%"}, {"frequency_cm-1": 133, "symmetry": "E", "kinetic_energy_and_motion": "Pd 85%"}, {"frequency_cm-1": 133, "symmetry": "T2", "kinetic_energy_and_motion": "Ag 96%"}, {"frequency_cm-1": 155, "symmetry": "T2", "kinetic_energy_and_motion": "Ag 92%"}, {"frequency_cm-1": 157, "symmetry": "E", "kinetic_energy_and_motion": "Ag 93%"}, {"frequency_cm-1": 171, "symmetry": "T2", "kinetic_energy_and_motion": "Pd 91%"}, {"frequency_cm-1": 325, "symmetry": "E", "kinetic_energy_and_motion": "S 86%; stretches Pd–S"}, {"frequency_cm-1": 346, "symmetry": "T2", "kinetic_energy_and_motion": "S 94%; stretches Pd–S"}], "optical_modes_by_where_symmetry_allows_them": {"Raman": "2A1 + 6E + 8T2", "infrared": "9T1", "neither Raman nor infrared": "4A2"}}, "structure": {"cell": {"a": 7.284}, "sites": [["Pd", "12d", 0.125, 0.1946, 0.4446], ["Ag", "8c", 0.0586, 0.0586, 0.0586], ["S", "4a", 0.375, 0.375, 0.375]], "relaxed_in": "r²SCAN", "starting_structure": "a calculated one from the Materials Cloud three-dimensional crystals database, as copied in the data set Massive Atomic Diversity"}, "ground_state": {"method": "r²SCAN", "program": "dft", "energy_above_hull_meV_per_atom": 0, "magnetic_order": "none"}, "notes_on_the_results": {"notes": ["In r²SCAN the crystal has no gap, so any laser would be in resonance.", "A separate calculation of its harmonic spectrum, by frozen waves, found no imaginary mode at its own wavevectors."]}, "run_times": {"this_property": ["r²SCAN DFPT Γ-point phonons with their ground state (24 atoms, 256 k-points): 74 min on 16 vCPUs (AMD EPYC)."]}}